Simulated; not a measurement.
{"formula": "Ni4Rh2Pt3", "space_group": "C2/m", "property": "relaxed structure and formation energy", "method": {"name": "r²SCAN", "program": "dft", "known_error": "On magnetic metals in our tests, it missed measured formation enthalpies by 0.08 eV per atom and volumes by 2% on average. Its competing phases and elements may have used any of our builds. Put on one zero, their energies agreed within 0.13 meV per atom in nine of ten, but about one magnetic run in fifty ended in another state."}, "notes": ["A learned potential took the relaxation's first steps, and DFT finished it. No distortion of lower symmetry was looked for, except any that an order of spins or orbitals brings, so the crystal may be unstable against one.", "The values with spin–orbit coupling rest on a further run, with no atom moved and the spins started along c. All the others leave it out.", "The hull is built from a list of measured and predicted phases of these elements, in the same method. Most of those were relaxed by a learned potential and then loosely by DFT, which in a few left the potential's cell as it was.", "In our tests the cohesive energies of 22 transition metals missed by 0.4 eV per atom on average, and a compound carries its elements' errors in proportion.", "The states at the Fermi level are averaged over about 0.1 eV.", "A label such as Ni1 counts that element's sites, in the structure's order.", "The formation energy is relative to ferromagnetic fcc Ni, fcc Rh and fcc Pt.", "Our list of phases has no other structure of this formula, so none was compared.", "The magnetic orders were compared without spin–orbit coupling, which is strong on Rh, and can change which is lowest.", "r²SCAN can give a metal moments that are too large, or that the real one lacks, and can choose the wrong order."], "structure": {"cell": {"a": 11.281, "b": 3.725, "c": 5.909, "beta": 108.09}, "sites": [["Ni", "4i", 0.2219, 0, 0.3332], ["Ni", "4i", 0.4418, 0, 0.6682], ["Rh", "4i", 0.3318, 0, 0.9966], ["Pt", "2a", 0, 0, 0], ["Pt", "4i", 0.1145, 0, 0.6545]], "relaxed_in": "r²SCAN", "before_relaxation": {"source": "a calculated one from the Alexandria database", "space_group": "C2/m", "cell": {"a": 11.385, "b": 3.768, "c": 5.95, "beta": 108.11}, "sites": [["Ni", "4i", 0.2222, 0, 0.3343], ["Ni", "4i", 0.4417, 0, 0.6667], ["Rh", "4i", 0.3325, 0, 0.9975], ["Pt", "2a", 0, 0, 0], ["Pt", "4i", 0.1142, 0, 0.6549]]}}, "values": {"formation_energy_eV_per_atom": -0.058, "energy_above_hull_meV_per_atom": 35, "cohesive_energy_eV_per_atom": 5.23, "band_gap_eV": 0.0, "states_at_fermi_level_per_eV_per_atom": 0.95, "unenhanced_sommerfeld_coefficient_mJ_per_K2_per_mol_of_atoms": 2.24, "density_g_per_cm3": 14.43, "volume_Å3_per_atom": 13.11, "magnetic_order": "ferromagnetic", "kind_of_order_is_decided_in_this_method": true, "net_moment_μB_per_formula_unit": 6.62, "formation_energy_with_spin_orbit_eV_per_atom": -0.056, "band_gap_with_spin_orbit_eV": 0.0, "states_at_fermi_level_with_spin_orbit_per_eV_per_atom": 0.97, "dimensions_of_bonding": 3, "is_polar": false, "nearest_neighbours_Å": {"Ni–Pt": 2.55, "Ni–Rh": 2.61}, "neighbours": {"Ni1": "4 Pt (1 at 2.55, 2 at 2.61 and 1 at 2.66 Å), 5 Ni (2 at 2.62, 2 at 2.64 and 1 at 2.65 Å) and 3 Rh (2 at 2.63 and 1 at 2.65 Å) [cuboctahedron]", "Ni2": "6 Pt (2 at 2.60, 2 at 2.64 and 2 at 2.71 Å), 2 Rh at 2.61 and 2.70 Å and 4 Ni (2 at 2.62, 1 at 2.65 and 1 at 2.70 Å) [cuboctahedron]", "Rh": "5 Ni at 2.61 to 2.70 Å, 2 Rh at 2.63 Å and 5 Pt (3 at 2.65 and 2 at 2.70 Å) [cuboctahedron]", "Pt1": "6 Ni (4 at 2.64 and 2 at 2.66 Å), 4 Rh at 2.65 Å and 2 Pt at 2.73 Å [cuboctahedron]", "Pt2": "7 Ni at 2.55 to 2.71 Å, 3 Rh (1 at 2.65 and 2 at 2.70 Å) and 2 Pt at 2.66 and 2.73 Å [cuboctahedron]"}, "lowest_mixture_of_other_formulas": [{"formula": "NiPt", "space_group": "P4/mmm", "share_of_atoms": 0.556, "formation_energy_eV_per_atom": -0.132, "structure_is_from": "the Materials Project"}, {"formula": "Ni3Pt", "space_group": "Pm-3m", "share_of_atoms": 0.222, "formation_energy_eV_per_atom": -0.09, "structure_is_from": "the Materials Project"}, {"formula": "Rh", "share_of_atoms": 0.222}], "energy_above_that_mixture_meV_per_atom": 35}, "run_times": {"relaxation_and_ground_state": ["The learned potential PET-OMat, first guess at the structure, which DFT may not use (9 atoms): 8 s on 4 vCPUs (AMD EPYC).", "r²SCAN single point, 2 runs (9 atoms): 10 s (432 k-points, light settings) and 13 s (80 k-points, spin-polarised) on 4 vCPUs.", "r²SCAN single point, 49 runs (spin-polarised): from 8 s (9 atoms, 432 k-points, light settings) to 52 s (18 atoms, 432 k-points) on 16 vCPUs (Intel Xeon), summing to 18 min.", "r²SCAN relaxation, 3 runs (spin-polarised, 5 steps): from 21 s (9 atoms, 360 k-points) to 59 s (18 atoms, 180 k-points) on 16 vCPUs (Intel Xeon), summing to 1.9 min.", "r²SCAN single point with band energies (9 atoms, 784 k-points, bands at 488 k-points, spin-polarised): 58 s on 16 vCPUs (Intel Xeon).", "r²SCAN single point with density of states (9 atoms, 225 k-points, 1,800-point k-mesh for the density of states, spin-polarised): 15 s on 16 vCPUs (Intel Xeon).", "r²SCAN+SOC single point with density of states (9 atoms, 225 k-points, 1,800-point k-mesh for the density of states): 2.1 min on 16 vCPUs (Intel Xeon).", "Together these used 6.3 vCPU-hours."]}}